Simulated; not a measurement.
{"title": "Electromigration: the electrons' wind on dissolved Mg as it jumps into a vacancy of Ta", "method": "Plane-wave PAW DFT, at 570 eV with a Fermi–Dirac smearing of 0.1 eV and no spin–orbit coupling, in a cell of 64 sites at the cold lattice. r²SCAN relaxed this named jump's ends, from shaken starts, and its path, by a nudged elastic band of five images, and searched its start and top for lower electronic states. Other routes through the crystal weren't searched here. On a spline through that band, and with no further relaxation, 9 images (half of them by symmetry) gave self-consistent Hamiltonians on 5×5×5 k-points, which the program projected on s, p and d orbitals on 2×2×2. The highest energy is that of a parabola through the top three. The wind is from our own script, and not from that program. It sets each Hamiltonian into the infinite crystal, solves for the scattered waves at the Fermi level (broadened by 0.06 eV) to all orders, fills them as a current would with one relaxation time for all, and sums their work on the atom and its yielding neighbours. Between images it interpolates the Hamiltonians by a cubic, and takes more points of that wherever the force peaks. PBEsol, RPBE and LAK take the same path, scaled to each one's own volume of the crystal, and start from the same spin state. This is a jump in the bulk, whereas atoms in a thin line mostly move along its boundaries and faces. LAK's energies aren't given.", "our tests": "From cells of 64 sites to ones of 108 or 125, r²SCAN's K changed by 1 to 11% for the own atoms of Al, Cu and Mo, by 9 µΩ·cm (over half of a value near zero) for Rh's, and by 40% for Ni in NiAl. From about 100 sites to twice as many, it changed by 7% for that jump and by 4% for one of Al in CuAl2. Twice as many images changed it by 2% or less for Mn in Cu and Nb in Al3Nb, by 3 and 12 µΩ·cm (17% and nearly all, of values near zero) for Ir in IrAl and Rh in RhSi, and by 6 to 48% for Co in Cu, Rh, Ir, W and Co2Si, whose electronic state seems to switch on the way. A band of 11 images changed it by at most 5% in five crooked jumps, and twice the broadening raised Mo's by 11%. On unrelaxed jumps in PBEsol, a rough second route through the program's own linear response gave the force at the top within about 15% in Cu and Al and 35% in Mo. The single relaxation time is untested, and matters most where electrons and holes nearly cancel.", "lab check": "This method missed its lab check. Against 14 firmly measured effective charges times resistivities, nearly all in noble or simple metals, the main method had the wrong sign in 1 (sodium, whose cold cell distorted), and erred by a factor of 1.7 on average, with a wrong sign counted as tenfold. Against 14 less certain ones it had the wrong sign in 4, and the factor was 3.3. In transition metals its sign was wrong in 3 of 4. Most measurements include the direct force, and laboratories differ severalfold. We found none for Ru, Mo, Rh, Ir, W or a compound.", "host": {"formula": "Ta", "structure": "bcc", "space group": "Im-3m (229)", "a, b and c in r²SCAN, Å": [3.305, 3.305, 3.305]}, "jump": {"sites": "from the Ta site to another", "length, Å": 2.86, "in units of a, b and c": [0.5, 0.5, 0.5]}, "result": {"about": "K is the current's work over the whole jump, divided by the jump's length, the charge e and the current density. It's negative where the atom is pushed along the electrons' flow, towards the anode, and K over the metal's resistivity is the wind's part of this jump's effective charge Z*. The field's direct force isn't in it. An element's measured Z* combines all the jumps that carry it through the crystal, and a solute's also has the flow of vacancies around it.", "the wind's coefficient K, in µΩ·cm, for a current along the jump": {"r²SCAN": 50, "PBEsol": 57, "RPBE": 52, "LAK": 25}, "K with the Fermi level 0.05 eV lower and higher, in r²SCAN": [49, 51], "direction": "As calculated, with the current along the jump, the wind pushes it against the electrons' flow in each method, and their range is 70% of their mean. K's real sign may be the opposite, since this method often had the wrong sign against the few, uncertain measurements in transition metals.", "the size of its mean force at 10 MA/cm², in r²SCAN, eV/µm": 0.05, "the highest energy over the start, with no current, eV": {"r²SCAN": 0.62, "PBEsol": 0.55, "RPBE": 0.52}, "rates": {"about": "The common logarithm of (kT/h) exp(−E/kT), per second, for this jump once the vacancy is there, with the highest energy as E. The prefactor is assumed, so it may be a power of ten or two off. In our tests, larger cells changed such barriers by up to 7%, or by up to about 2.5 powers of ten at 105 °C.", "105 °C": {"r²SCAN": 4.6, "PBEsol": 5.6, "RPBE": 6.0}, "400 °C": {"r²SCAN": 8.5, "PBEsol": 9.0, "RPBE": 9.3}}}, "along the path, in r²SCAN": {"the atom's progress along the jump at each image, Å": [0.11, 0.41, 0.74, 1.08, 1.43, 1.78, 2.13, 2.45, 2.76], "energy at each image, eV": [0.0, 0.11, 0.34, 0.54, 0.62, 0.54, 0.34, 0.11, 0.0], "K in each stretch between images, µΩ·cm": [126, 78, 23, -2, -2, 23, 78, 129], "its nearest atoms in r²SCAN, Å": {"at the start": ["5 Ta at 2.92", "1 Ta at 2.93", "1 Ta at 3.07", "2 Ta at 3.19", "1 Ta at 3.20", "3 Ta at 3.38"], "at the top": ["6 Ta at 2.84"]}, "the whole defect's resistivity, µΩ·cm per at.%": {"by our script, with Ziman's formula, along the jump": {"at the start": 10.1, "at the middle image": 10.5}, "at the start, as a mean over directions": {"by that formula": 10.3, "by the program's own solver, in r²SCAN": 10.1}}}, "series": ["The electrons' wind on dissolved Mg in conductors for wiring", "The electrons' wind on atoms that jump 2.86 Å into a vacancy of Ta"], "structures, in r²SCAN": {"crystal": {"primitive vectors, Å": [[-1.6527, 1.6527, 1.6527], [1.6527, -1.6527, 1.6527], [1.6527, 1.6527, -1.6527]], "atoms, Å": ["Ta 0 0 0"], "supercell, in primitive vectors": [[4, 0, 0], [0, 4, 0], [0, 0, 4]]}, "the jump's two sites, Å": [[0.0, 0.0, 0.0], [1.6527, 1.6527, 1.6527]], "the atom and its nearest at the start, from its first site": ["Mg 0.061 0.06 0.061", "Ta 1.67 1.666 -1.77", "Ta -1.774 1.667 1.668", "Ta 1.672 -1.771 1.67", "Ta -1.661 -1.661 1.679", "Ta 1.681 -1.66 -1.661", "Ta -1.661 1.681 -1.662", "Ta -1.709 -1.712 -1.709", "Ta 0.081 3.252 0.08", "Ta 0.081 0.084 3.253", "Ta 3.256 0.079 0.078", "Ta -0.018 -3.315 -0.018", "Ta -0.019 -0.02 -3.315", "Ta -3.317 -0.02 -0.021", "Ta 3.228 0.064 3.23", "Ta 0.062 3.228 3.229", "Ta 3.232 3.231 0.059"], "the atom and its nearest at the top, from its first site": ["Mg 0.826 0.826 0.826", "Ta 1.635 1.632 -1.774", "Ta 0.018 0.021 3.427", "Ta 1.636 -1.774 1.635", "Ta 3.428 0.019 0.019", "Ta -1.775 1.634 1.633", "Ta 0.017 3.426 0.018", "Ta -1.543 1.586 -1.545", "Ta 3.196 0.067 3.197", "Ta -1.546 -1.546 1.588", "Ta 3.198 3.198 0.064", "Ta 0.064 3.198 3.199", "Ta 1.589 -1.545 -1.546", "Ta 3.253 3.253 3.251", "Ta -1.6 -1.601 -1.599", "Ta 1.652 5.028 1.652", "Ta 0.001 -3.375 0", "Ta -3.377 0 -0.001", "Ta 5.03 1.653 1.653", "Ta 1.652 1.653 5.03", "Ta 0.001 0 -3.377"]}, "run_times": ["r²SCAN relaxation of the perfect crystal (1 atoms): 8 s on 8 vCPUs (AMD EPYC).", "r²SCAN relaxations and nudged elastic band in the DFT code, in which at least one calculation stopped for want of memory (63 atoms): 4,347 s on 16 vCPUs (Intel Xeon).", "r²SCAN relaxations and nudged elastic band in the DFT code (63 atoms): 157 s on one H100.", "r²SCAN single points along a jump, with their models in local orbitals, in the DFT code (63 atoms): 1,467 s on 16 vCPUs (Intel Xeon 6975P-C).", "PBEsol stresses of the perfect crystal, for its volume, in the DFT code (1 atoms): 8 s on 8 vCPUs (AMD EPYC).", "PBEsol single points along a jump, with their models in local orbitals, in the DFT code (63 atoms): 963 s on 16 vCPUs (AMD EPYC).", "RPBE stresses of the perfect crystal, for its volume, in the DFT code (1 atoms): 8 s on 8 vCPUs (AMD EPYC).", "RPBE single points along a jump, with their models in local orbitals, in the DFT code (63 atoms): 1,737 s on 16 vCPUs (AMD EPYC 9755).", "LAK stresses of the perfect crystal, for its volume, in the DFT code (1 atoms): 8 s on 8 vCPUs (AMD EPYC).", "LAK single points along a jump, with their models in local orbitals, in the DFT code (63 atoms): 2,115 s on 16 vCPUs (AMD EPYC 9755).", "r²SCAN residual resistivity in the DFT code (63 atoms): 469 s on 16 vCPUs (Intel Xeon Platinum 8488C)."]}